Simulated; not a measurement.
{"formula": "BaPtZn2P", "space_group": "I4mm", "property": "orbital make-up of the electronic states", "method": {"name": "r²SCAN, with Löwdin's projections of the states", "program": "our DFT code", "known_error": "In our tests on 61 crystals, our DFT code and VASP agreed within 0.05 eV on a centre and 1 point on a share nine times in ten, but another choice of orbitals often changes a share by 10 to 60% of itself, and typically moves a centre by 0.1 eV, or by 0.3 for an early metal's d and 0.7 for a metal's p."}, "notes": ["Our DFT code projects the states on free atoms' orbitals, made orthogonal by Löwdin's method, and our own script averages over energy, so counts and shares are approximate.", "A shell's centre is the mean energy of the middle 80% of its filled states, over all its element's atoms, and its marks are the means around their 10% and 90% points. Its count includes its share of the bonds, so a formally empty shell has one too.", "In our tests against measurement (in arXiv:1505.05245 and arXiv:2007.11150), r²SCAN put the d states of Zn and Cd 1.6 to 3.2 eV too high.", "Energies are from the Fermi level, and states are counted down to −12 eV, or −17 for Ba 5p, Zn 3d and P 3p. A shell may have gaps between its marks, so its centre is a mean and needn't be a level. Weight in a distant band can pull a mark far out, and the centre too.", "Densities of states are of both spins, and are converged to about 5%, except beside narrow peaks and in dips. Those at the Fermi level are averaged over about 0.1 eV, so beside a steep edge they take in its tail.", "The rest of the states lies in shells that aren't named, such as most elements' outer s, or in no orbital, as between the atoms. Most metals' empty p shells aren't projected on, so their neighbours' counts and shares take in part of that weight.", "The empty d shell of Ba is projected on for the shares, and not for the counts.", "The d shell of Ba is wide enough to take in part of the neighbours' states, so its weight at the Fermi level can be too high.", "These states are calculated without spin–orbit coupling, which would split Ba 5p and Pt 5d."], "values": {"filled_shells": {"Ba 5p": {"electrons_per_atom": 6.0, "centre_eV": -13.3, "lower_mark_eV": -13.7, "upper_mark_eV": -11.7}, "Pt 5d": {"electrons_per_atom": 9.3, "centre_eV": -3.14, "lower_mark_eV": -4.9, "upper_mark_eV": -1.8}, "Zn 3d": {"electrons_per_atom": 10.0, "centre_eV": -7.31, "lower_mark_eV": -7.5, "upper_mark_eV": -7.0}, "P 3p": {"electrons_per_atom": 4.5, "centre_eV": -3.16, "lower_mark_eV": -6.3, "upper_mark_eV": -1.0}}, "states_at_the_fermi_level_per_eV_per_atom": 0.31, "mean_states_per_eV_per_atom_in_ranges_from_the_fermi_level": {"−1.5 to 0 eV": 0.38, "−0.3 to 0 eV": 0.31, "0 to 0.3 eV": 0.32, "0 to 1.5 eV": 0.31}, "shares_at_the_fermi_level_percent": {"Ba 5d": 23, "P 3p": 23, "Pt 5d": 14, "Zn 3d": 1, "the rest": 39}, "states_at_the_fermi_level_per_eV_per_atom_of_its_element": {"Ba 5d": 0.36, "Pt 5d": 0.22, "Zn 3d": 0.009, "P 3p": 0.35}}, "structure": {"cell": {"a": 4.332, "c": 10.855}, "sites": [["Ba", "2a", 0, 0, 0], ["Pt", "2a", 0, 0, 0.3747], ["Zn", "4b", 0, 0.5, 0.2449], ["P", "2a", 0, 0, 0.601]], "relaxed_in": "r²SCAN", "starting_structure": "a calculated one from the Open Quantum Materials Database"}, "ground_state": {"method": "r²SCAN", "program": "our DFT code", "energy_above_hull_meV_per_atom": 100, "magnetic_order": "none"}, "notes_on_the_results": {"notes": ["Within 1.5 eV of the Fermi level the density of states, per eV and atom and averaged over about 0.1 eV, is highest (0.84) at −1.45 eV. It stays above half of that from −1.73 to −1.18 eV, which reaches beyond those 1.5 eV. Within 1.5 eV of the Fermi level it is lowest (0.18) at −1.00 eV."]}, "run_times": {"this_property": ["Our DFT code, r²SCAN single point with density of states, 2 runs (5 atoms, 9×9×9 k-mesh, 16×16×16 k-mesh for the density of states): 75 to 76 s each on 4 vCPUs (Intel Xeon).", "Of these, the runs added for the analysis of the shells (methods run: r²SCAN) used 5.0 vCPU-minutes.", "Of these, the runs added for the analysis of the Fermi level (methods run: r²SCAN) used 5.1 vCPU-minutes.", "A calculation may also rest on runs that weren't added for it."]}}